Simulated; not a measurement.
{"formula": "CdCN3H6Br3", "space_group": "C2/c", "property": "effective masses", "method": {"name": "r²SCAN+rVV10 without spin–orbit coupling or phonons, as the bare bands' conductivity masses, averaged over each edge's carriers at 300 K", "program": "The DFT code and BoltzTraP2 26.3.1", "known_error": "In our tests against HSE06 with spin–orbit coupling, r²SCAN's mean masses were 8% off for the electrons of 12 semiconductors and 13% off for the holes of nine, which were mostly too light."}, "notes": ["A carrier's mass is the harmonic mean over directions.", "The distance to the next band is the least at one k-point, among the states within 0.1 eV of the edge.", "Coordinates of k are in the reciprocal axes of the conventional cell.", "The remaining notes are on the crystal's structure and ground state.", "The gap in r²SCAN+rVV10 is typically 20 to 30% too narrow, by our tests."], "caution": "Some of these results are doubtful; see the notes after them.", "values": {"electron_mass_mₑ": 0.48, "electron_masses_by_direction_mₑ": {"along b": 0.42, "at 5° from [101]": 0.47, "at 6° from [10−1]": 0.58}, "electron_density_of_states_mass_mₑ": 0.47, "effective_density_of_conduction_states_at_300_K_per_cm3": 8.1e+18, "conduction_bottom_at": "Γ", "distance_to_the_next_conduction_band_eV": 0.7, "hole_mass_mₑ": 2.2, "hole_masses_by_direction_mₑ": {"at 14° from the normal to the bc plane": 0.82, "at 14° from c": 8.7, "along b": 28}, "hole_density_of_states_mass_mₑ": 7.1, "effective_density_of_valence_states_at_300_K_per_cm3": 4.7e+20, "valence_top_at": "near k = (0.22, 0.86, 0.39)", "distance_to_the_next_valence_band_eV": 0.04}, "structure": {"cell": {"a": 7.485, "b": 16.023, "c": 7.387, "beta": 109.73}, "sites": [["Cd", "4e", 0, 0.0493, 0.25], ["C", "4e", 0, 0.6855, 0.25], ["N", "4e", 0, 0.7685, 0.25], ["N", "8f", 0.0191, 0.3561, 0.9109], ["H", "8f", 0.0074, 0.1997, 0.8701], ["H", "8f", 0.0243, 0.3254, 0.0321], ["H", "8f", 0.0347, 0.4187, 0.9151], ["Br", "4e", 0, 0.2108, 0.25], ["Br", "8f", 0.2376, 0.0449, 0.6461]], "relaxed_in": "r²SCAN+rVV10", "starting_structure": "a calculated one from the Materials Project"}, "ground_state": {"method": "r²SCAN+rVV10", "program": "dft", "energy_above_hull_meV_per_atom": 20, "magnetic_order": "none"}, "notes_on_the_results": {"notes": ["With spin–orbit coupling the valence top is at Γ, so the holes' masses may differ from these."]}, "run_times": {"this_property": ["r²SCAN+rVV10 single point with band energies, 7 runs (28 atoms, 3×3×3 k-mesh): from 9 s (bands at 1 k-point) to 25 s (bands at 320 k-points) on 16 vCPUs, summing to 1.9 min.", "BoltzTraP2, band interpolation and Boltzmann transport (28 atoms, 7 bands, 662 irreducible k-points): 28 s on 4 vCPUs (AMD EPYC).", "Together these used 32 vCPU-minutes."]}}